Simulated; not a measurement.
{"formula": "Cd5TeSe4", "space_group": "P3m1", "property": "point defect", "of": {"defect": "Se vacancy", "site": ["Se", "1a", 0, 0, 0.1207]}, "method": {"name": "HSE06 supercell at one k-point, with the atoms held where r²SCAN+rVV10 left them after a search in PBEsol, and corrected for its size", "program": "VASP 6.6.1, with our DFT code for the band gap and the permittivities, our DFT code for the step to the valence-band top, and pydefect 0.10.1 for the correction", "known_error": "Seven anion vacancies' levels were 0.5 eV from measured ones on average. Any check of this hybrid's levels against measurement, here or in the notes, used r²SCAN's step from the supercell's highest filled level to the valence-band top. None was repeated with the hybrid's own step, which is used here. That step is calculated in our DFT code, and is taken to be the same in VASP."}, "notes": ["Only the nearest neighbours are listed, so longer bonds may be left out.", "The remaining notes are on the crystal's structure and ground state.", "The ground state's band edges weren't searched for again with spin–orbit coupling, so its gap with that may be too wide. The ground state's two gaps alone don't show whether spin–orbit coupling has inverted the bands.", "With spin–orbit coupling a gap in r²SCAN+rVV10 is usually too narrow, unless the bands are inverted, so it needn't be nearer the real one than the gap without."], "caution": "Some of these results are doubtful; see the notes after them.", "structure": {"cell": {"a": 4.374, "c": 35.711}, "sites": [["Cd", "1a", 0, 0, 0], ["Cd", "1a", 0, 0, 0.1949], ["Cd", "1a", 0, 0, 0.3898], ["Cd", "1a", 0, 0, 0.5847], ["Cd", "1a", 0, 0, 0.7922], ["Cd", "1b", "1/3", "2/3", 0.0975], ["Cd", "1b", "1/3", "2/3", 0.2923], ["Cd", "1b", "1/3", "2/3", 0.4872], ["Cd", "1b", "1/3", "2/3", 0.6817], ["Cd", "1b", "1/3", "2/3", 0.8895], ["Te", "1a", 0, 0, 0.7133], ["Te", "1a", 0, 0, 0.921], ["Se", "1a", 0, 0, 0.1207], ["Se", "1a", 0, 0, 0.3155], ["Se", "1a", 0, 0, 0.5104], ["Se", "1b", "1/3", "2/3", 0.0233], ["Se", "1b", "1/3", "2/3", 0.2181], ["Se", "1b", "1/3", "2/3", 0.413], ["Se", "1b", "1/3", "2/3", 0.6078], ["Se", "1b", "1/3", "2/3", 0.8156]], "relaxed_in": "r²SCAN+rVV10", "starting_structure": "a calculated one from the Alexandria database"}, "values": {"host_band_gap_eV": 0.86, "stable_charges": [2, 0], "further_charges_may_be_stable": true, "transition_levels": [{"charges": "+2/0", "above_valence_band_eV": 0.35, "below_conduction_band_eV": 0.51}]}, "ground_state": {"method": "r²SCAN+rVV10", "program": "our DFT code", "energy_above_hull_meV_per_atom": 12, "magnetic_order": "none"}, "notes_on_the_results": {"notes": ["Charges from +2 to 0 were calculated, in a supercell of 80 atoms whose images lie 8.7 Å apart. There, at one mean-value k-point, away from Γ, VASP relaxed nine defect structures with PBEsol, and then, with r²SCAN+rVV10, the best at each charge that the defect held. A relaxation stops, often at its first step in the second functional, once it is predicted to gain under 4 meV more in the first or 8 meV in the second, and that gain is counted. One that runs out of steps may have up to 50 meV left. The size correction (after Kumagai and Oba) uses a static permittivity taken as 9.4 to 10.3 by axis. In our DFT code's perturbation theory with r²SCAN a polar vibration is too near zero in frequency to fix the permittivity, and that vibration is taken as real and very soft. That functional gives this crystal a direct gap of only 0.48 eV, so the permittivity is a rough one, from a coarse k-mesh that avoids the points of high symmetry. Of three sites it is on the one that is lowest at a charge of +2, by 0.04 and 0.25 eV in PBEsol. Its other charges were started only there, and on another site its levels may differ. Of the eight sites that Se has, only three were calculated.", "VASP then ran HSE06 on three of the defect's structures and on the perfect cell, with the atoms held. Those are the states that were stable in r²SCAN or might become so, and the hybrid hasn't tested any other charge. The valence-band top is the perfect cell's highest level, moved by HSE06's own step from its k-point to the true top, and the gap of 0.9 eV is HSE06's by our DFT code. These values leave out spin–orbit coupling, which narrows the ground state's gap by 0.25 eV. The step from the perfect cell's highest filled level to the valence-band top is 0.33 eV, by two HSE06 runs in our DFT code on r²SCAN+rVV10's structures: the perfect supercell at its one k-point, and the crystal's own cell on a k-mesh. Having only one k-point shifts that level, usually downwards through the exact exchange, and counting the step from it cancels that error.", "As the Fermi level rises through the gap, the defect's charge goes from +2 to 0. (+2/0) lies 0.35 eV above the valence-band top and 0.51 eV below the conduction-band bottom. It takes more than one electron at once (negative U), and there the charge +1 lies 0.42 eV higher. No negative state was found to be stable in the gap.", "Counting from the valence-band top, the study from r²SCAN+rVV10's energies, in the same gap, has (+2/0) at 0.19 eV.", "At a charge of +2, one Cd atom nearby moves 1.2 Å away from the site, and then has 4 Se at 2.59 to 3.03 Å. At a charge of 0, its 4 nearest Cd (at first 2.66 Å away) move by up to 0.8 Å outwards and 0.8 Å inwards.", "No run was made at a negative charge, since the search stops where PBEsol shows no level of the defect's own for more electrons, so such a state isn't ruled out. Not every starting structure settled in the search for a distortion that traps an electron at a charge of +2, so a lower state at a charge of +1 may have been missed.", "The remaining notes are on the crystal's structure and ground state.", "In r²SCAN+rVV10, a gap as narrow as this crystal's is often half the real one, or less."]}, "run_times": {"this_property": ["Our DFT code, r²SCAN single point, 2 runs (20 atoms): 15 s (27 k-points) and 1.8 min (144 k-points) on 4 vCPUs (AMD EPYC).", "Our DFT code, r²SCAN single point with band energies, 2 runs (20 atoms, 49 k-points): 24 s (bands at 6 k-points) and 2.2 min (bands at 37 k-points) on 4 vCPUs.", "Our DFT code, HSE06 single point (20 atoms, 36 k-points): 3.8 min on 16 vCPUs (AMD EPYC).", "Our DFT code, r²SCAN single point with band energies (20 atoms, 49 k-points, bands at 4 k-points): 29 s on 4 vCPUs (Intel Xeon Platinum 8375C).", "Our DFT code, r²SCAN DFPT permittivity and Born charges with their ground state (20 atoms, 25 k-points): 11 min on 16 vCPUs (AMD EPYC).", "Our DFT code, r²SCAN DFPT Γ-point phonons with their ground state (20 atoms, 25 k-points): 1.7 h on 16 vCPUs (AMD EPYC).", "pydefect, finite-size charge corrections, 10 runs: 2 to 5 s each on 4 vCPUs, summing to 25 s.", "Our DFT code, HSE06 single point of the perfect supercell for the step to the valence-band top (80 atoms, 1 k-point): 68 s on 16 vCPUs (Intel Xeon).", "Our DFT code, HSE06 single point with band edges for the step to the valence-band top (20 atoms, 49 k-points): 60 s on 16 vCPUs (Intel Xeon).", "Its runs, timed or not, include those on the perfect crystal, and the semilocal search for the defect's structures."]}}